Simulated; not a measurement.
{"fragment": "chd", "formula": "C6H8", "abbreviations": {"chd": "1,3-cyclohexadiene, C6H8"}, "face": "β-Mo₂N(001)", "about": "Part of a network of reactions for the thermal atomic layer deposition of Mo2N on itself. The slab was cut from the crystal at rev-vdW-DF2's lattice (a = 4.244, c = 7.987 Å), and is 10.3 Å thick, with its lowest 67% of atoms held and Mo and N outermost. In rev-vdW-DF2 it had the lowest surface energy of 12 endings with the film's own formula, of 8 low-index faces that aren't polar, each in its smallest cell. In rev-vdW-DF2's tests of this slab with Cl, CO and an adatom, a finer k-mesh than the energies' moved an energy of adsorption by up to 0.03 eV (1.3%), a wider cell (where the site was the same) by 0.01 eV (0.4%), and more held layers by 0.01 eV (0.6%), where the percentages are of those energies' mean size. In rev-vdW-DF2 3.5% of the bulk crystal's phonon modes are imaginary, down to 125i cm⁻¹, so it may distort, though this slab didn't. By that functional's static energies this ending would take up more N wherever the film is stable, so a lone fragment here binds to a face that would probably be partly covered. Vibrations are taken on a rigid slab, so by the reduced mass the stretch of a bond to one of its N, other than H's, can be a quarter or more too low. The film is taken to be this form of the crystal, though it may grow in another, or be amorphous.", "method": "Plane-wave PAW DFT. rev-vdW-DF2 made the structures and vibrations, from starts that learned potentials proposed, and r²SCAN+rVV10, optB88-vdW and RPBE are single points on those structures. optB88-vdW is close kin to rev-vdW-DF2, so their agreement shows little, and RPBE has no dispersion, so it binds large fragments too weakly. A star marks what is adsorbed. Each fragment is alone in its cell on a clean face, where a film that grows is crowded and rough. Energies are electronic, with no zero-point energy unless they say so. The slab is Mo72N36, with its lowest 72 atoms held, in a cell of 1.08 nm² by 27.5 Å, with a dipole correction. Its k-mesh is 2×2 shifted for structures and 3×3 shifted for energies, which are extrapolated from a Gaussian smearing of 0.2 eV. Each energy had a search for lower electronic states. rev-vdW-DF2's also tested for a magnet, and the other methods have spin only where it found one. Free molecules and solids were relaxed in rev-vdW-DF2 too, in cells and meshes of their own, and each method has one cutoff for them and the slab. Atoms count as bonded within 1.22 times the sum of their covalent radii plus 0.1 Å, and hollows of different stacking aren't told apart. Wavenumbers are with the slab held still, so by the reduced mass the stretch of a bond to one of its atoms is too low, by up to about half where that atom is much the lighter.", "search": "The learned potential PET-MAD relaxed 112 starts, which were made by docking it at random sites. It then tried 96 changes to the lowest. Another learned potential relaxed 144 more starts. DFT relaxed 1 of the proposed structures.", "known_errors": ["Against 9 binding energies of H, O and small molecules on Ru, Rh and Ir, derived from measurements, the mean absolute error was 0.33 eV (29% of the mean size) in rev-vdW-DF2, 0.49 (43%) in r²SCAN+rVV10, 0.33 (29%) in optB88-vdW and 0.29 (25%) in RPBE. In rev-vdW-DF2, all of them were too strong. RPBE's error is mostly that of NH₃ and two alkanes, which it binds too weakly or not at all. In rev-vdW-DF2, 7 differences between them of over 0.2 eV (0.61 on average) were 25% off, and 100% had the right sign. So rev-vdW-DF2 missed our pass mark (0.2 eV and 25%, with differences under 50% off and 85% right in sign). Trends between faces are barely tested. No measured case had a halogen, a precursor or a large ligand, or was on Mo or a compound.", "A random 75 early fragments were searched again, about three times as hard and from another seed. In rev-vdW-DF2 that found a state over 0.1 eV lower (3% of a mean formation energy) in 6 of them, by at most 0.8 eV. The larger ones among them had had about 50 to 65 starts on PET-MAD, where later ones have 112."], "first_starts_that_became_something_else_on_PET-MAD": {"cyclo[CCHCH2CH2CHCH]* + H*": 4, "[CH]1[CH2][CH2][CH]2[CH][CH]12*": 2, "cyclo[CH(CH)CH2CH2CHCH]*": 1, "CHCHCH2CH2CHCH*": 1}, "adsorption_energy_eV": {"reaction": "chd(g) → chd*", "rev-vdW-DF2": -2.74, "r²SCAN+rVV10": -3.02, "optB88-vdW": -2.65, "RPBE": -1.05, "range": "1.97 eV, 83% of their mean size (0.37 eV without RPBE)", "signs": "agree"}, "formation_energy_eV": {"reaction": "6 CH4(g) → chd* + 8 H2(g)", "rev-vdW-DF2": 3.81, "r²SCAN+rVV10": 4.38, "optB88-vdW": 3.86, "RPBE": 6.21, "range": "2.40 eV, 53% of their mean size (0.57 eV without RPBE)", "signs": "agree"}, "desorption": {"about": "Whole, by detailed balance with an ideal gas, assuming that every collision sticks with no barrier, on 15 sites a nm². It may react sooner. The adsorbate's atoms vibrate harmonically on a rigid slab, with imaginary modes and those under 50 cm⁻¹ raised to that, which understates the entropy of what is loosely bound.", "°C": [200, 300, 400], "rev-vdW-DF2_zero_point_change_on_adsorbing_eV": -0.04, "free_energy_of_adsorption_at_10_Pa_eV": {"rev-vdW-DF2": [-1.37, -1.08, -0.79], "r²SCAN+rVV10": [-1.65, -1.36, -1.07], "optB88-vdW": [-1.28, -0.99, -0.7], "RPBE": [0.31, 0.61, 0.9]}, "log10_rate_constant_per_s": {"rev-vdW-DF2": [-10.7, -5.6, -2.0], "r²SCAN+rVV10": [-13.6, -8.0, -4.1], "optB88-vdW": [-9.7, -4.8, -1.4], "RPBE": [7.3, 9.2, 10.6], "range": [20.9, 17.2, 14.7], "range_without_RPBE": [3.9, 3.2, 2.7]}}, "in_rev-vdW-DF2": {"bonded": "C to 2 Mo (×2); H to 1 Mo (×2); C to 1 Mo (×2)", "bonds_to_the_slab_Å": {"C1–Mo(s)": [2.35, 2.38], "H2–Mo(s)": [2.07], "C3–Mo(s)": [2.29, 2.49], "H4–Mo(s)": [2.11], "C5–Mo(s)": [2.24], "C13–Mo(s)": [2.23]}, "own_bonds_Å": {"C1–H2": 1.15, "C1–C3": 1.47, "C3–H4": 1.14, "C3–C5": 1.45, "C5–C7": 1.52, "C7–C10": 1.54, "C1–C13": 1.45, "C10–C13": 1.52}, "bader_charge_e": -0.88, "bader_charges_e": {"C1": -0.26, "C3": -0.24, "C5": -0.2, "C7": 0.06, "C10": 0.06, "C13": -0.19}, "work_function_eV": {"clean": 4.15, "with_it": 3.83}, "d_band_centre_of_the_bonded_atoms_when_clean_eV": -0.3, "largest_move_of_a_slab_atom_Å": 0.16, "wavenumbers_cm-1": "100 124 156 227 235 321 354 416 517 520 557 723 758 788 835 860 881 923 985 988 1040 1073 1136 1137 1173 1198 1215 1259 1309 1321 1346 1353 1423 1436 2420 2509 2868 2879 2930 2939 3003 3033", "structure_Å": "C1 0.00 0.00 1.50; H2 0.48 -1.01 1.76; C3 -1.47 0.03 1.55; H4 -1.99 -0.97 1.74; C5 -2.18 1.19 2.06; H6 -3.20 0.99 2.40; C7 -1.45 2.29 2.82; H8 -1.91 2.38 3.82; H9 -1.61 3.26 2.34; C10 0.07 2.06 3.00; H11 0.59 3.03 3.04; H12 0.23 1.59 4.00; C13 0.74 1.15 1.99; H14 1.78 0.92 2.27; Mo(s) 0.74 1.42 -0.22; Mo(s) 0.70 -1.45 -0.25; Mo(s) -2.20 -1.45 -0.30; Mo(s) -2.17 1.37 -0.17"}, "run_times": ["a search for a fragment's poses with the learned potential PET-MAD (122 atoms): 1,958 s on 16 vCPUs (Intel Xeon).", "relaxations with a learned potential, and not DFT (122 atoms): 35 s on one shared H100.", "rev-vdW-DF2 relaxation of a slab, 2 runs (108 to 122 atoms): 56 to 426 s each on 16 vCPUs (AMD EPYC, Intel Xeon).", "rev-vdW-DF2 single point on a slab, with a search for lower electronic states, 3 runs (108 to 122 atoms): 31 to 1,487 s each on 16 vCPUs (AMD EPYC, Intel Xeon).", "r²SCAN+rVV10 single point on a slab, with a search for lower electronic states, 2 runs (108 to 122 atoms): 227 to 230 s each on 16 vCPUs (AMD EPYC).", "optB88-vdW single point on a slab, with a search for lower electronic states, 2 runs (108 to 122 atoms): 95 to 154 s each on 16 vCPUs (Intel Xeon).", "RPBE single point on a slab, with a search for lower electronic states, 2 runs (108 to 122 atoms): 67 to 122 s each on 16 vCPUs (AMD EPYC, Intel Xeon).", "rev-vdW-DF2 force constants of an adsorbate by finite differences in the DFT code, 3 runs (122 atoms): 611 to 1,343 s each on 16 vCPUs (AMD EPYC, Intel Xeon)."]}